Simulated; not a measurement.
{"material": "amorphous Zr₇₄La₂₀Y₆ oxide", "family": "amorphous high-κ oxides", "design": {"base": "Zr", "second": "Y", "second_percent": 6, "third": "La", "third_percent": 20, "fourth": null, "fourth_percent": 0, "nitrogen": 0}, "nominal_atomic_percent": {"La": 6.97, "O": 65.16, "Y": 2.09, "Zr": 25.78}, "method": "One cell of this glass, which learned potentials quenched from the melt and DFT then relaxed. One cell's values scatter about the glass's. Springs kept the hot anions from pairing. So fast a quench leaves more disorder than a real glass has, and the composition may really crystallise or unmix. VASP then calculated the cells in r²SCAN+rVV10 at one k-point, without spin. A cell counts as relaxed if no force is over 0.15 eV/Å. A learned potential proposes how the ions follow a strain or a field, and directions in which it slides are pinned. That can leave one cell's modulus a fifth too high. The moduli are Voigt's averages, an upper bound. Neighbours are counted within 1.32 times the cation's usual distance to its three nearest anions, and their means are over the cations. The mean bond length averages each kind of bond's median. The formation energy is from the elements' crystals and molecules, whose runs had their own cutoff and k-meshes, with no correction. The electrons' responses are plain r²SCAN's. The spectrum is of independent electrons on a finer mesh, with the empty bands raised by HSE06's shift. Tauc's line is fitted where α is 30,000 to 200,000 per cm, and no gap is given where it ends well below the cells' lowest transitions. The index is at 633 nm, from ε∞ in a finite field, with that spectrum's dispersion.", "check_against_measurements": {"summary": "Against measurements on dense films and bulk glasses of oxides and oxynitrides, this method's mean error, and its root-mean-square error in a change, were: density 1% low and 5% (45 cases); Young's modulus 18% low and 21% (29 cases); index 1% high and 3% (34 cases); dielectric constant κ 3% low and 37% (76 cases); Tauc gap 13% low and 23% (31 cases, and 1 with no value). Over amorphous materials of all sorts, they were 1% high and 2% for 50 bond lengths, and 1% high and 13% for 53 coordination numbers. No formation energy or thermal conductivity was compared.", "properties": {"density": {"bar": "met", "least_change_taken_as_resolved": "12%"}, "Young's modulus": {"bar": "missed, with an error in a change of 21% (23% among films), against a bar of 11% and 64% for predicting no change", "least_change_taken_as_resolved": "26%"}, "refractive index": {"bar": "missed, with an error in a change of 4.1% among films, against a bar of 3.5% and 19% for predicting no change", "least_change_taken_as_resolved": "7%"}, "dielectric constant κ": {"bar": "missed, with an error in a change of 37% (45% among films), against a bar of 15% and 90% for predicting no change", "least_change_taken_as_resolved": "57%"}, "Tauc gap": {"bar": "missed, with an error in a change of 23%, against a bar of 9% and 39% for predicting no change", "least_change_taken_as_resolved": "26%"}, "mean bond length": {"bar": "missed, with an error in a change of 2.7% among films, against a bar of 2% and 22% for predicting no change", "least_change_taken_as_resolved": "4%"}, "mean coordination number": {"bar": "missed, with an error in a change of 13% (15% among films), against a bar of 10% and 69% for predicting no change", "least_change_taken_as_resolved": "17%"}}}, "known_limit": "In the comparison with measurements, five of nine films with much La or Zr had a calculated κ of 1.6 to 1.8 times the measured one, though two of LaLuO₃ had a third too little. So a rise in κ that comes from adding either may not be real.", "atoms_in_the_cell": {"La": 8, "O": 67, "Y": 2, "Zr": 26}, "density_g_per_cm3": 5.697, "youngs_modulus_gpa": 127.314, "mean_coordination": 6.528, "mean_bond_length_angstrom": 2.227, "formation_energy_ev_per_atom": -3.722, "static_dielectric_constant": 23.746, "refractive_index": 2.147, "tauc_gap_ev": 5.233, "bulk_modulus_gpa": 117.722, "shear_modulus_gpa": 48.234, "electronic_dielectric_constant": 4.46, "hse06_gap_between_levels_at_gamma_ev": 5.097, "failures": [], "structure_from_the_learned_potential": {"cubic_cell_side_angstrom": 11.135, "positions_angstrom": {"La": [[4.361, 4.418, 4.122], [0.818, 4.448, 2.172], [2.299, 7.552, 3.968], [9.938, 2.129, 0.74], [2.857, 3.413, 10.257], [0.389, 9.385, 6.7], [6.243, 7.835, 3.751], [4.429, 2.461, 7.251]], "O": [[7.408, 9.55, 9.534], [0.128, 6.512, 3.196], [9.218, 0.892, 4.921], [1.099, 3.824, 8.585], [3.065, 6.016, 5.574], [8.529, 6.297, 0.78], [9.935, 9.412, 4.818], [3.594, 0.658, 5.538], [8.194, 4.532, 9.431], [6.109, 0.771, 2.261], [0.574, 0.291, 1.765], [6.183, 9.034, 1.241], [3.159, 2.206, 3.359], [10.144, 10.774, 10.793], [7.174, 8.533, 5.848], [10.615, 4.457, 0.227], [2.391, 10.499, 0.38], [9.655, 3.732, 2.785], [1.207, 9.057, 9.687], [2.664, 9.745, 7.222], [4.207, 4.547, 8.557], [0.523, 7.183, 5.853], [10.901, 4.646, 5.312], [4.765, 10.257, 10.463], [2.934, 5.56, 2.641], [1.412, 2.624, 0.834], [7.69, 0.701, 8.11], [5.434, 2.627, 5.174], [6.302, 6.269, 7.89], [9.03, 9.519, 7.391], [6.1, 2.428, 9.69], [1.107, 10.867, 4.856], [0.22, 2.135, 6.254], [11.057, 11.099, 8.156], [8.033, 4.315, 4.524], [0.325, 2.097, 3.67], [4.104, 7.899, 2.49], [6.051, 10.97, 5.289], [8.88, 3.315, 6.764], [3.72, 10.769, 2.713], [4.955, 4.301, 0.163], [8.484, 7.285, 9.435], [7.811, 3.397, 0.834], [4.778, 0.245, 8.056], [4.014, 1.707, 0.492], [9.173, 0.595, 2.287], [5.353, 8.638, 7.738], [0.134, 6.275, 8.883], [0.012, 9.111, 2.404], [8.743, 8.938, 1.061], [11.122, 7.422, 0.278], [8.7, 6.466, 6.572], [2.775, 6.816, 8.164], [7.627, 9.765, 3.543], [2.415, 5.523, 0.009], [6.005, 3.367, 2.645], [5.786, 6.634, 10.639], [3.296, 7.907, 0.082], [8.606, 6.737, 3.429], [5.967, 5.949, 2.343], [6.448, 3.701, 7.577], [5.748, 5.876, 5.412], [9.785, 1.926, 9.335], [4.269, 8.315, 5.34], [2.652, 3.35, 5.955], [2.276, 1.438, 8.8], [7.366, 0.723, 0.008]], "Y": [[2.886, 10.525, 9.262], [1.427, 5.261, 6.929]], "Zr": [[4.448, 6.876, 6.927], [7.642, 10.621, 1.727], [4.157, 9.494, 1.155], [9.901, 7.499, 1.965], [1.844, 1.71, 5.017], [8.061, 2.726, 8.459], [4.182, 6.228, 1.029], [7.682, 4.655, 2.424], [5.937, 4.824, 9.495], [6.174, 0.139, 9.549], [9.276, 10.83, 8.994], [10.036, 6.395, 4.973], [0.428, 2.02, 8.188], [1.721, 7.08, 9.913], [8.16, 10.284, 5.427], [9.768, 5.734, 10.135], [7.359, 4.973, 6.312], [5.038, 1.073, 3.997], [10.685, 10.952, 3.555], [2.486, 1.09, 1.691], [0.46, 9.712, 0.453], [5.999, 2.398, 0.842], [7.364, 7.852, 11.045], [7.44, 8.078, 7.787], [9.775, 2.92, 4.799], [4.477, 10.057, 6.423]]}}, "structure_relaxed_by_dft": {"cubic_cell_side_angstrom": 11.132, "positions_angstrom": {"La": [[4.35, 4.43, 4.129], [0.815, 4.453, 2.175], [2.289, 7.546, 3.979], [9.924, 2.118, 0.737], [2.845, 3.418, 10.259], [0.401, 9.382, 6.704], [6.238, 7.831, 3.756], [4.427, 2.453, 7.254]], "O": [[7.406, 9.547, 9.533], [0.131, 6.524, 3.2], [9.232, 0.886, 4.931], [1.105, 3.823, 8.592], [3.063, 6.012, 5.581], [8.521, 6.294, 0.789], [9.932, 9.387, 4.806], [3.615, 0.669, 5.521], [8.184, 4.534, 9.425], [6.091, 0.728, 2.23], [0.568, 0.283, 1.753], [6.191, 9.017, 1.247], [3.157, 2.225, 3.361], [10.139, 10.772, 10.792], [7.139, 8.561, 5.862], [10.605, 4.46, 0.238], [2.393, 10.505, 0.378], [9.647, 3.714, 2.784], [1.192, 9.059, 9.681], [2.676, 9.752, 7.197], [4.205, 4.577, 8.54], [0.542, 7.194, 5.852], [10.893, 4.659, 5.301], [4.775, 10.271, 10.468], [2.918, 5.567, 2.644], [1.393, 2.62, 0.823], [7.691, 0.699, 8.087], [5.448, 2.656, 5.202], [6.315, 6.269, 7.9], [9.04, 9.512, 7.39], [6.084, 2.41, 9.671], [1.107, 10.865, 4.863], [0.229, 2.144, 6.254], [11.069, 11.099, 8.16], [8.005, 4.274, 4.522], [0.336, 2.093, 3.662], [4.101, 7.904, 2.478], [6.063, 10.986, 5.242], [8.879, 3.323, 6.767], [3.706, 10.785, 2.714], [4.949, 4.289, 0.16], [8.495, 7.286, 9.437], [7.788, 3.41, 0.831], [4.787, 0.232, 8.044], [4.006, 1.71, 0.496], [9.167, 0.592, 2.304], [5.337, 8.628, 7.748], [0.132, 6.26, 8.873], [0.035, 9.099, 2.413], [8.759, 8.935, 1.041], [11.124, 7.405, 0.276], [8.686, 6.477, 6.555], [2.762, 6.836, 8.167], [7.644, 9.747, 3.534], [2.418, 5.533, 0.015], [5.987, 3.282, 2.671], [5.778, 6.633, 10.642], [3.294, 7.923, 0.071], [8.597, 6.725, 3.429], [5.939, 5.901, 2.368], [6.442, 3.705, 7.584], [5.746, 5.882, 5.422], [9.777, 1.921, 9.331], [4.266, 8.314, 5.327], [2.652, 3.353, 5.96], [2.29, 1.437, 8.8], [7.389, 0.733, 0.004]], "Y": [[2.897, 10.51, 9.247], [1.424, 5.257, 6.932]], "Zr": [[4.445, 6.871, 6.95], [7.644, 10.606, 1.722], [4.158, 9.509, 1.159], [9.896, 7.491, 1.964], [1.854, 1.712, 5.013], [8.049, 2.721, 8.455], [4.173, 6.231, 1.024], [7.673, 4.631, 2.442], [5.936, 4.822, 9.498], [6.182, 0.142, 9.537], [9.278, 10.827, 8.988], [10.036, 6.419, 4.981], [0.431, 2.02, 8.192], [1.707, 7.082, 9.916], [8.161, 10.284, 5.423], [9.76, 5.725, 10.126], [7.353, 4.963, 6.307], [5.063, 1.133, 3.975], [10.695, 10.94, 3.548], [2.475, 1.095, 1.691], [0.456, 9.708, 0.451], [5.992, 2.377, 0.836], [7.364, 7.843, 11.046], [7.438, 8.075, 7.789], [9.775, 2.913, 4.803], [4.495, 10.06, 6.39]]}}, "run_times": ["melt and quench on the learned potential PET-MAD-S 1.6 (with VASP's single points, to correct its pressure), 6 runs (98 to 103 atoms): 6,699 to 10,271 s each on 4 vCPUs (AMD EPYC).", "r²SCAN+rVV10 relaxation in VASP, 6 runs (98 to 103 atoms): 350 to 1,281 s each on 16 vCPUs (AMD EPYC, Intel Xeon).", "r²SCAN response to a field in VASP, 4 runs (98 to 103 atoms): 2,946 to 7,998 s each on 16 vCPUs (AMD EPYC).", "r²SCAN+rVV10 force constants in VASP, 4 runs (98 to 103 atoms): 641 to 985 s each on 16 vCPUs (AMD EPYC, Intel Xeon).", "r²SCAN+rVV10 elastic constants in VASP, 6 runs (98 to 103 atoms): 965 to 1,739 s each on 16 vCPUs (AMD EPYC, Intel Xeon).", "HSE06 levels in VASP, 4 runs (98 to 103 atoms): 307 to 580 s each on 16 vCPUs (AMD EPYC, Intel Xeon).", "r²SCAN optical spectrum in VASP, 4 runs (98 to 103 atoms): 971 to 1,266 s each on 16 vCPUs (AMD EPYC, Intel Xeon)."]}